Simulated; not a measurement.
{"formula": "Ca2GaMoO6", "space_group": "P2_1/c", "property": "relaxed structure and formation energy", "method": {"name": "r²SCAN+U (U = 2.7 eV on Mo)", "program": "dft", "known_error": "On oxides and halides with a U in our tests, it missed measured formation enthalpies by 0.03 eV per atom and volumes by 1% on average. Its competing phases and elements may have used any of our builds. Put on one zero, their energies agreed within 0.13 meV per atom in nine of ten, but about one magnetic run in fifty ended in another state."}, "notes": ["A learned potential took the relaxation's first steps, and DFT finished it. No distortion of lower symmetry was looked for, except any that an order of spins or orbitals brings, so the crystal may be unstable against one.", "The hull is built from a list of measured and predicted phases of these elements, in the same method. Most of those were relaxed by a learned potential and then loosely by DFT, which in a few left the potential's cell as it was.", "The energies of the metals with a U, and of O₂, F₂ and Cl₂, each have a shift that is fitted to measured formation enthalpies.", "A label such as O1 counts that element's sites, in the structure's order.", "Our list of phases has no other structure of this formula, so none was compared.", "The gap in r²SCAN+U may be too narrow, but a U on Mo or W can also open a gap in a crystal that is really a metal.", "r²SCAN+U can choose the wrong magnetic order, or give one to a crystal that really has none.", "A U can give moments to a compound with one d electron that really has none, as it does the metal SrVO₃, and VO₂, whose ions really pair."], "caution": "Some of these results are doubtful; see the notes after them.", "values": {"formation_energy_eV_per_atom": -2.658, "energy_above_hull_meV_per_atom": 26, "band_gap_eV": 1.24, "gap_is_direct": false, "least_direct_gap_eV": 1.33, "density_g_per_cm3": 5.01, "volume_Å3_per_atom": 11.32, "magnetic_order": "ferromagnetic", "kind_of_order_is_decided_in_this_method": true, "net_moment_μB_per_formula_unit": 1.0, "dimensions_of_bonding": 3, "is_polar": false, "nearest_neighbours_Å": {"Mo–O": 1.91, "Ga–O": 1.96, "Ca–O": 2.32}, "neighbours": {"Ca": "8 O at 2.32 to 2.69 Å [2 more O at 3.12 to 3.17 Å]", "Ga": "6 O (4 at 1.96 and 2 at 2.04 Å) [GaO₆ octahedron]", "Mo": "6 O (2 at 1.91, 2 at 2.00 and 2 at 2.01 Å) [MoO₆ octahedron]", "O1": "1 Ga at 1.96 Å, 1 Mo at 2.00 Å (Ga–O–Mo 152°) and 2 Ca at 2.32 and 2.40 Å", "O2": "1 Ga at 1.96 Å, 1 Mo at 2.01 Å (Ga–O–Mo 151°) and 3 Ca (1 at 2.33, 1 at 2.58 and 1 at 2.67 Å)", "O3": "1 Mo at 1.91 Å, 1 Ga at 2.04 Å (Mo–O–Ga 153°) and 3 Ca (1 at 2.39, 1 at 2.60 and 1 at 2.69 Å)"}, "shortest_distances_of_other_pairs_Å": {"Ca–Ga": 3.12, "Ca–Mo": 3.15, "Ca–Ca": 3.77, "Ga–Mo": 3.84}, "lowest_mixture_of_other_formulas": [{"formula": "Ca3Ga4O9", "space_group": "Cmm2", "share_of_atoms": 0.4, "formation_energy_eV_per_atom": -2.653, "structure_is_from": "the Materials Project"}, {"formula": "CaMoO3", "space_group": "P2_1/c", "share_of_atoms": 0.25, "formation_energy_eV_per_atom": -2.637, "structure_is_from": "the Materials Project"}, {"formula": "CaMoO4", "space_group": "I4_1/a", "share_of_atoms": 0.225, "formation_energy_eV_per_atom": -2.662, "structure_is_from": "the Materials Project"}, {"formula": "Ca3MoO6", "space_group": "R-3", "share_of_atoms": 0.125, "formation_energy_eV_per_atom": -2.917, "structure_is_from": "Alexandria"}], "energy_above_that_mixture_meV_per_atom": 26}, "structure": {"cell": {"a": 5.38, "b": 5.474, "c": 9.424, "beta": 125.3}, "sites": [["Ca", "4e", 0.2562, 0.0472, 0.7467], ["Ga", "2a", 0, 0, 0], ["Mo", "2d", 0.5, 0, 0.5], ["O", "4e", 0.1617, 0.0236, 0.2466], ["O", "4e", 0.2493, 0.7101, 0.0469], ["O", "4e", 0.3453, 0.2156, 0.0412]], "relaxed_in": "r²SCAN+U (U = 2.7 eV on Mo)", "before_relaxation": {"source": "a calculated one from the Alexandria database", "space_group": "P2_1/c", "cell": {"a": 5.428, "b": 5.602, "c": 9.464, "beta": 124.75}, "sites": [["Ca", "4e", 0.2595, 0.0499, 0.7507], ["Ga", "2a", 0, 0, 0], ["Mo", "2d", 0.5, 0, 0.5], ["O", "4e", 0.1583, 0.0306, 0.2472], ["O", "4e", 0.256, 0.699, 0.0433], ["O", "4e", 0.3436, 0.2027, 0.049]]}}, "notes_on_the_results": {"notes": ["Through its 8 O, Ca shares faces with 1 Ga and 1 Mo, edges with 4 Ca, 2 Ga and 2 Mo, and corners with 6 Ca, 1 Ga and 1 Mo. Through its 6 O, Ga shares faces with 2 Ca, edges with 4 Ca, and corners with 2 Ca and 6 Mo. Through its 6 O, Mo shares faces with 2 Ca, edges with 4 Ca, and corners with 2 Ca and 6 Ga.", "The formation energy is relative to fcc Ca, α-Ga, Mo's fitted energy and O₂'s fitted energy.", "Occupations of the d shells' natural orbitals, out of 1 for each spin, with U = 2.7 eV on Mo: Mo, majority 0.98, 0.41, 0.38, 0.36, 0.33 and minority 0.38, 0.37, 0.31, 0.29, 0.24.", "The electrons with a U may settle in several states, and this is the lowest that a search found in this cell.", "The band gap is indirect, from a point near k = (0.43, 0.03, −0.64) to Γ. Both edges of the gap belong to the majority spin. The least direct gap within one spin lies at a point near k = (0.26, 0, −0.49). Here k is in the reciprocal axes of the conventional cell."]}, "run_times": {"relaxation_and_ground_state": ["The learned potential PET-MAD, first guess at the structure, which DFT may not use (20 atoms): 13 s on 4 vCPUs (Intel Xeon).", "r²SCAN+U single point, 9 runs (20 atoms): from 12 s (36 k-points, light settings) to 28 s (48 k-points, spin-polarised, light settings) on 4 vCPUs (AMD EPYC), summing to 3.1 min.", "r²SCAN+U single point, 14 runs (spin-polarised): from 12 s (20 atoms, 36 k-points, light settings) to 1.8 min (80 atoms, 48 k-points) on 16 vCPUs (AMD EPYC), summing to 7.8 min.", "r²SCAN+U search for the lowest filling of the orbitals, 2 runs (20 atoms, 12 k-points, spin-polarised, light settings): 14 s to 6.5 min each on 4 vCPUs (AMD EPYC).", "r²SCAN+U relaxation (20 atoms, 90 k-points, spin-polarised, 14 steps): 66 s on 16 vCPUs (AMD EPYC).", "r²SCAN+U single point with band energies, 3 runs (20 atoms, 192 k-points, spin-polarised): from 21 s (bands at 25 k-points) to 32 s (bands at 98 k-points) on 16 vCPUs (AMD EPYC), summing to 76 s.", "Together these used 3.4 vCPU-hours."]}}